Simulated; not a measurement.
{"formula": "Zn2TeSe", "space_group": "I-42d", "property": "large polarons", "method": {"name": "r²SCAN+rVV10, by Fröhlich's model and Feynman's solution of it, from the band masses, the Born charges and the vibrations at Γ, with the response to a field in r²SCAN", "program": "dft", "known_error": "In our tests on six simple semiconductors and halides, the electrons' coupling lay within 20% of the value that follows from measurements in five (listed by Devreese, arXiv:cond-mat/0004497) and was half of it in CuCl (whose measured phonon we took from memory), and holes, edges of d or f bands and compounds of Pb, Bi or Po weren't tested."}, "notes": ["Spin–orbit coupling is left out. Where an edge is made of the levels of Te or Se, other than s levels, it can change that carrier's mass severalfold, and the other values change with the mass.", "Masses are in electron masses, at the polar phonons' energy from each band edge, and α is the Fröhlich coupling. The model leaves out short-range forces, which can trap a carrier whatever its α.", "The remaining notes are on the crystal's structure and ground state.", "The gap in r²SCAN+rVV10 is typically 20 to 30% too narrow, by our tests.", "With spin–orbit coupling a gap in r²SCAN+rVV10 is usually too narrow, so it needn't be nearer the real one than the gap without."], "caution": "The crystal's structure or ground state is in some doubt; see the notes after the results.", "values": {"electron_frohlich_coupling": 0.29, "electron_polaron_binding_meV": 8.3, "electron_polaron_mass_m_e": 0.12, "hole_frohlich_coupling": 0.589, "hole_polaron_binding_meV": 17, "hole_polaron_mass_m_e": 0.57, "mean_longitudinal_polar_phonon_meV": 28}, "structure": {"cell": {"a": 5.86, "c": 11.714}, "sites": [["Zn", "8d", 0.2739, 0.25, 0.125], ["Te", "4a", 0, 0, 0], ["Se", "4b", 0, 0, 0.5]], "relaxed_in": "r²SCAN+rVV10", "starting_structure": "a calculated one from the Alexandria database"}, "ground_state": {"method": "r²SCAN+rVV10", "program": "dft", "energy_above_hull_meV_per_atom": 14, "magnetic_order": "none"}, "notes_on_the_results": {"notes": ["ε∞ is 7.20 and ε₀ is 9.99, and 1/ε∞ − 1/ε₀, as a mean over directions, is 0.0388. The longitudinal polar modes that screen most lie at about 27 meV.", "Electrons, at Γ: the conductivity mass is 0.12, and α uses ⟨√m⟩² = 0.12. Summed over the polar modes, α is 0.29, and with a mean phonon of 28 meV the length √(ħ/2mω) is 33.9 Å. The polaron is bound by 8.3 meV, and its mass is 0.12.", "Holes, at Γ: the conductivity mass is 0.51, and α uses ⟨√m⟩² = 0.48. Summed over the polar modes, α is 0.59, and with a mean phonon of 28 meV the length √(ħ/2mω) is 16.7 Å. The polaron is bound by 16.9 meV, and its mass is 0.57. By direction and band, the masses run from about 0.12 to 0.78 or more, so one mass stands for them only roughly.", "Each band within 0.12 eV of an edge is calculated out to 0.4 Å⁻¹ from it, and interpolated smoothly between the calculated directions. The conductivity mass is from the carriers' mean squared speed in those bands, by Boltzmann's weights. Their kT is set to two fifths of the phonons' energy, so that a parabolic band's current would be carried at that energy.", "For the coupling and the range of masses, a band is taken as a parabola in each direction, which understates α and the polaron's mass where it flattens further out. Where it doesn't reach the phonons' energy, the parabola is fitted where it comes nearest to that, and is rough. In the coupling, a split-off band counts by its Boltzmann factor at 300 K, or is left out if it's over 0.04 eV away and flat in some direction. A polaron's mass is the conductivity mass times the factor that Feynman's whole solution gives for the ellipsoid that best fits its band.", "The remaining notes are on the crystal's structure and ground state.", "Learned potentials relaxed some other structures of this formula and put them higher, and DFT didn't calculate them, so one may still be lower."]}, "run_times": {"this_property": ["r²SCAN+rVV10 finite-difference Γ-point phonons with their ground state (8 atoms, 75 k-points): 2.0 min on 16 vCPUs (Intel Xeon).", "r²SCAN DFPT permittivity and Born charges with their ground state (8 atoms, 75 k-points, 672-point k-mesh for the field's response in a reduced basis): 3.9 min on 16 vCPUs (Intel Xeon).", "r²SCAN+rVV10 single point with band energies (8 atoms, 75 k-points, bands at 49 k-points): 29 s on 4 vCPUs (Intel Xeon).", "Together these used 96 vCPU-minutes."]}}